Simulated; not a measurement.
{"formula": "KAgZn2Cl6", "space_group": "C2/c", "property": "relaxed structure and formation energy", "method": {"name": "r²SCAN+rVV10", "program": "dft"}, "notes": ["A learned potential took the relaxation's first steps, and DFT finished it. No distortion of lower symmetry was looked for, except any that an order of spins or orbitals brings, so the crystal may be unstable against one.", "The hull is built from a list of measured and predicted phases of these elements, in the same method. Most of those were relaxed by a learned potential and then loosely by DFT, which in a few left the potential's cell as it was.", "In our tests the cohesive energies of 22 transition metals missed by 0.4 eV per atom on average, and a compound carries its elements' errors in proportion.", "A label such as Cl1 counts that element's sites, in the structure's order.", "The formation energy is relative to bcc K, fcc Ag, hcp Zn and Cl₂ molecules.", "Our list of phases has no other structure of this formula, so none was compared.", "r²SCAN+rVV10 puts Cu's and Ag's filled d levels too high, so such a compound's gap is typically 1 to 2 eV too narrow, and can close."], "structure": {"cell": {"a": 12.746, "b": 13.045, "c": 6.438, "beta": 99.47}, "sites": [["K", "4e", 0, 0.102, 0.25], ["Ag", "4e", 0, 0.7155, 0.25], ["Zn", "8f", 0.1957, 0.4195, 0.2646], ["Cl", "8f", 0.1205, 0.2803, 0.1019], ["Cl", "8f", 0.1277, 0.0951, 0.6927], ["Cl", "8f", 0.1392, 0.4317, 0.5885]], "relaxed_in": "r²SCAN+rVV10", "before_relaxation": {"source": "a calculated one from the Alexandria database", "space_group": "C2/c", "cell": {"a": 13.367, "b": 13.651, "c": 6.674, "beta": 103.03}, "sites": [["K", "4e", 0, 0.1095, 0.25], ["Ag", "4e", 0, 0.6935, 0.25], ["Zn", "8f", 0.2009, 0.4234, 0.2408], ["Cl", "8f", 0.1195, 0.286, 0.0866], ["Cl", "8f", 0.1279, 0.0869, 0.6974], ["Cl", "8f", 0.1408, 0.4385, 0.5451]]}}, "values": {"formation_energy_eV_per_atom": -1.43, "energy_above_hull_meV_per_atom": 34, "cohesive_energy_eV_per_atom": 2.96, "band_gap_eV": 3.23, "gap_is_direct": false, "least_direct_gap_eV": 3.33, "density_g_per_cm3": 3.09, "volume_Å3_per_atom": 26.4, "magnetic_order": "none", "dimensions_of_bonding": 3, "is_polar": false, "nearest_neighbours_Å": {"Zn–Cl": 2.23, "Ag–Cl": 2.52, "K–Cl": 3.03}, "neighbours": {"K": "6 Cl (2 at 3.03, 2 at 3.04 and 2 at 3.10 Å) [KCl₆ octahedron, angles 68 to 107°]", "Ag": "6 Cl (2 at 2.52, 2 at 2.92 and 2 at 3.02 Å, the nearest two 177° apart) [AgCl₆ octahedron, uneven bonds, angles 70 to 98°]", "Zn": "4 Cl (2 at 2.23, 1 at 2.30 and 1 at 2.32 Å) [ZnCl₄ tetrahedron, angles 105 to 112°]", "Cl1": "1 Zn at 2.23 Å, 1 Ag at 2.52 Å (Zn–Cl–Ag 124°) and 1 K at 3.03 Å", "Cl2": "1 Zn at 2.23 Å, 1 Ag at 3.02 Å and 2 K at 3.04 and 3.10 Å", "Cl3": "2 Zn at 2.30 and 2.32 Å (112° apart) and 1 Ag at 2.92 Å"}, "shortest_distances_of_other_pairs_Å": {"Zn–Zn": 3.84}, "lowest_mixture_of_other_formulas": [{"formula": "ZnCl2", "space_group": "P4_2/nmc", "share_of_atoms": 0.45, "formation_energy_eV_per_atom": -1.424, "structure_is_from": "the Materials Project"}, {"formula": "K2ZnCl4", "space_group": "Pna2_1", "share_of_atoms": 0.35, "formation_energy_eV_per_atom": -1.967}, {"formula": "AgCl", "space_group": "Fm-3m", "share_of_atoms": 0.2, "formation_energy_eV_per_atom": -0.673, "structure_is_from": "the Materials Project"}], "energy_above_that_mixture_meV_per_atom": 34}, "notes_on_the_results": {"notes": ["Through its 6 Cl, Ag shares corners with 8 Zn. Through its 4 Cl, Zn shares corners with 4 Ag and 2 Zn (Zn–Cl–Zn 112°). That count leaves out K.", "No moments survive from a start with parallel spins.", "The band gap is indirect, from the zone-boundary point k = (0, 1, 0) to Γ. The least direct gap lies at Γ. Here k is in the reciprocal axes of the conventional cell."], "on_the_method": {"known_error": "On compounds with a large volume per atom in our tests, it missed measured formation enthalpies by 0.06 eV per atom and volumes by 1.7% on average. Its competing phases and elements may have used any of our builds. Put on one zero, their energies agreed within 0.13 meV per atom in nine of ten, but about one magnetic run in fifty ended in another state."}}, "run_times": {"relaxation_and_ground_state": ["The learned potential PET-MAD, first guess at the structure, which DFT may not use (20 atoms): 12 s on 4 vCPUs (AMD EPYC).", "r²SCAN+rVV10 single point, 2 runs (20 atoms): 17 s (24 k-points, spin-polarised) and 19 s (75 k-points) on 16 vCPUs (Intel Xeon).", "r²SCAN+rVV10 relaxation (20 atoms, 24 k-points, 8 steps): 15 s on 16 vCPUs (Intel Xeon).", "r²SCAN+rVV10 single point with band energies, 2 runs (20 atoms, 24 k-points): 14 s (bands at 10 k-points) and 26 s (bands at 68 k-points) on 16 vCPUs.", "Together these used 25 vCPU-minutes."]}}